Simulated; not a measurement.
{"formula": "LaPdAuIn2", "space_group": "P4/nmm", "property": "orbital make-up of the electronic states", "method": {"name": "r²SCAN, with Löwdin's projections of the states", "program": "our DFT code", "known_error": "In our tests on 61 crystals, our DFT code and VASP agreed within 0.05 eV on a centre and 1 point on a share nine times in ten, but another choice of orbitals often changes a share by 10 to 60% of itself, and typically moves a centre by 0.1 eV, or by 0.3 for an early metal's d and 0.7 for a metal's p."}, "notes": ["Our DFT code projects the states on free atoms' orbitals, made orthogonal by Löwdin's method, and our own script averages over energy, so counts and shares are approximate.", "A shell's centre is the mean energy of the middle 80% of its filled states, over all its element's atoms, and its marks are the means around their 10% and 90% points. Its count includes its share of the bonds, so a formally empty shell has one too.", "Energies are from the Fermi level, and states are counted down to −12 eV, or −17 for La 5d, In 5s and In 5p. A shell may have gaps between its marks, so its centre is a mean and needn't be a level. Weight in a distant band can pull a mark far out, and the centre too.", "Densities of states are of both spins, and are converged to about 5%, except beside narrow peaks and in dips. Those at the Fermi level are averaged over about 0.1 eV, so beside a steep edge they take in its tail.", "The rest of the states lies in shells that aren't named, such as most elements' outer s, or in no orbital, as between the atoms. Most metals' empty p shells aren't projected on, so their neighbours' counts and shares take in part of that weight.", "The d shell of La is wide enough to take in part of the neighbours' states, so its weight in the filled states and at the Fermi level can be too high.", "The f shell of La is empty in the free atom, so its count is mixed in from other states, and its weight in the filled states and at the Fermi level depends much on the projection.", "These states are calculated without spin–orbit coupling, which would split Au 5d and In 5p."], "values": {"filled_shells": {"La 5d": {"electrons_per_atom": 1.9, "centre_eV": -2.16, "lower_mark_eV": -6.1, "upper_mark_eV": -0.2}, "La 4f": {"electrons_per_atom": 0.1, "centre_eV": -1.56, "lower_mark_eV": -4.7, "upper_mark_eV": -0.2}, "Pd 4d": {"electrons_per_atom": 9.3, "centre_eV": -3.01, "lower_mark_eV": -4.1, "upper_mark_eV": -2.0}, "Au 5d": {"electrons_per_atom": 9.5, "centre_eV": -5.0, "lower_mark_eV": -5.9, "upper_mark_eV": -4.1}, "In 5s": {"electrons_per_atom": 1.2, "centre_eV": -5.79, "lower_mark_eV": -8.1, "upper_mark_eV": -1.7}, "In 5p": {"electrons_per_atom": 2.2, "centre_eV": -2.66, "lower_mark_eV": -6.2, "upper_mark_eV": -0.3}}, "states_at_the_fermi_level_per_eV_per_atom": 0.59, "mean_states_per_eV_per_atom_in_ranges_from_the_fermi_level": {"−1.5 to 0 eV": 0.53, "−0.3 to 0 eV": 0.64, "0 to 0.3 eV": 0.6, "0 to 1.5 eV": 0.55}, "shares_at_the_fermi_level_percent": {"In 5p": 39, "La 5d": 35, "Pd 4d": 9, "La 4f": 3, "In 5s": 3, "Au 5d": 3, "the rest": 7}, "states_at_the_fermi_level_per_eV_per_atom_of_its_element": {"La 5d": 1.04, "La 4f": 0.1, "Pd 4d": 0.28, "Au 5d": 0.085, "In 5s": 0.045, "In 5p": 0.58}}, "structure": {"origin_choice": 2, "cell": {"a": 4.63, "c": 11.001}, "sites": [["La", "2c", 0.25, 0.25, 0.2393], ["Pd", "2a", 0.75, 0.25, 0], ["Au", "2c", 0.25, 0.25, 0.6411], ["In", "2b", 0.75, 0.25, 0.5], ["In", "2c", 0.25, 0.25, 0.8838]], "relaxed_in": "r²SCAN", "starting_structure": "a calculated one from the Open Quantum Materials Database"}, "ground_state": {"method": "r²SCAN", "program": "our DFT code", "energy_above_hull_meV_per_atom": 38, "magnetic_order": "none"}, "notes_on_the_results": {"notes": ["Within 1.5 eV of the Fermi level the density of states, per eV and atom and averaged over about 0.1 eV, is highest (1.38) at the upper end of that range. Within 1.5 eV of the Fermi level it is lowest (0.37) at the lower end of that range."]}, "run_times": {"this_property": ["Our DFT code, r²SCAN single point with density of states (10 atoms, 256 k-points, 1,176-point k-mesh for the density of states): 23 s on 16 vCPUs (AMD EPYC)."]}}